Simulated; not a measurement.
{"formula": "Cs2NpO2F4", "space_group": "C2/m", "property": "Bader charges", "method": {"name": "r²SCAN+U (U = 1 eV on Np), with Bader's analysis of the density", "program": "our DFT code", "known_error": "In our tests on over 100 crystals, our DFT code's and VASP's mean charges of an element differed by 0.01 e in the median, and by about 0.3 e at most, in perchlorates, where our DFT code's match a calculation with all the electrons."}, "notes": ["A Bader charge is not an oxidation state: in a salt it's usually smaller, and in an alloy it also counts how the atoms share the space.", "Our own script averages the atoms' charges, and gives any maximum of the density on a bond between two like atoms of a non-metal or metalloid to those atoms.", "The values leave out spin–orbit coupling.", "The remaining notes are on the crystal's structure and ground state.", "The ground state's moments on neptunium are the spins alone, without the orbital moments that spin–orbit coupling brings. The real moments on neptunium, and their order, may be quite different, or they may vanish.", "With spin–orbit coupling a gap in r²SCAN+U is usually too narrow, so it needn't be nearer the real one than the gap without.", "r²SCAN+U can choose the wrong magnetic order, or give one to a crystal that really has none."], "caution": "The crystal's structure or ground state is in some doubt; see the notes after the results.", "values": {"mean_charges_e": {"Cs": 0.93, "Np": 2.99, "O": -0.92, "F": -0.75}, "mean_basin_volumes_Å3": {"Cs": 34.2, "Np": 14.4, "O": 17.2, "F": 16.4}}, "structure": {"cell": {"a": 11.011, "b": 6.65, "c": 4.992, "beta": 91.56}, "sites": [["Cs", "4i", 0.337, 0, 0.6979], ["Np", "2a", 0, 0, 0], ["O", "4i", 0.1299, 0, 0.223], ["F", "8j", 0.0866, 0.2422, 0.7779]], "relaxed_in": "r²SCAN+U (U = 1 eV on Np)", "starting_structure": "a calculated one from the Alexandria database"}, "ground_state": {"method": "r²SCAN+U", "program": "our DFT code", "energy_above_hull_meV_per_atom": 0, "magnetic_order": "ferromagnetic", "kind_of_order_is_decided_in_this_method": false}, "notes_on_the_results": {"notes": ["The remaining notes are on the crystal's structure and ground state.", "The magnetic order is undecided, since the lowest states are too close to rank with confidence."]}, "run_times": {"this_property": ["Our DFT code, r²SCAN+U single point with Bader charges (9 atoms, 240 k-points, spin-polarised): 49 s on 16 vCPUs (Intel Xeon)."]}}